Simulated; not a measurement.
{"formula": "Ni6CuAl3", "space_group": "P2_1/m", "property": "electric field gradients and quadrupole couplings", "method": {"name": "r²SCAN", "program": "our DFT code", "known_error": "In our tests on 74 crystals, 83 quadrupole couplings of various elements lay typically 10% from the measured ones, and within 25% four times in five, though small ones can be far off."}, "notes": ["The gradients are for atoms at rest. Vzz is the tensor's principal value of largest size. A coupling is the size of eQVzz/h, for the isotope's tabulated quadrupole moment Q (Stone, IAEA, INDC(NDS)-0833, 2021). A site's number counts its element's sites in the structure's order."], "caution": "Some of these results are doubtful; see the notes after them.", "structure": {"cell": {"a": 6.705, "b": 4.093, "c": 8.862, "beta": 112.1}, "sites": [["Ni", "2e", 0.0149, 0.25, 0.1757], ["Ni", "2e", 0.017, 0.25, 0.6826], ["Ni", "2e", 0.2162, 0.25, 0.4757], ["Ni", "2e", 0.4178, 0.25, 0.279], ["Ni", "2e", 0.6158, 0.25, 0.0764], ["Ni", "2e", 0.8105, 0.25, 0.8686], ["Cu", "2e", 0.6136, 0.25, 0.5732], ["Al", "2e", 0.2061, 0.25, 0.9841], ["Al", "2e", 0.4245, 0.25, 0.7776], ["Al", "2e", 0.8295, 0.25, 0.3833]], "relaxed_in": "r²SCAN", "starting_structure": "a calculated one from the Alexandria database"}, "values": {"sites": {"Ni1": {"Vzz_1e21_V_per_m2": -0.95, "asymmetry": 0.58, "isotope": "61Ni", "quadrupole_coupling_size_MHz": 3.72, "highest_NQR_line_MHz": 1.96}, "Ni2": {"Vzz_1e21_V_per_m2": 1.12, "asymmetry": 0.3, "isotope": "61Ni", "quadrupole_coupling_size_MHz": 4.38, "highest_NQR_line_MHz": 2.22}, "Ni3": {"Vzz_1e21_V_per_m2": 1.09, "asymmetry": 0.35, "isotope": "61Ni", "quadrupole_coupling_size_MHz": 4.27, "highest_NQR_line_MHz": 2.18}, "Ni4": {"Vzz_1e21_V_per_m2": 1.12, "asymmetry": 0.49, "isotope": "61Ni", "quadrupole_coupling_size_MHz": 4.39, "highest_NQR_line_MHz": 2.28}, "Ni5": {"Vzz_1e21_V_per_m2": -2.11, "asymmetry": 0.19, "isotope": "61Ni", "quadrupole_coupling_size_MHz": 8.26, "highest_NQR_line_MHz": 4.16}, "Ni6": {"Vzz_1e21_V_per_m2": 2.19, "asymmetry": 0.92, "isotope": "61Ni", "quadrupole_coupling_size_MHz": 8.57, "highest_NQR_line_MHz": 4.85}, "Cu": {"Vzz_1e21_V_per_m2": 1.44, "asymmetry": 0.01, "Vzz_axis": "towards a neighbouring Al", "isotope": "63Cu", "quadrupole_coupling_size_MHz": 7.64, "highest_NQR_line_MHz": 3.82}, "Al1": {"Vzz_1e21_V_per_m2": 0.37, "asymmetry": 0.71, "isotope": "27Al", "quadrupole_coupling_size_MHz": 1.32, "highest_NQR_line_MHz": 0.367}, "Al2": {"Vzz_1e21_V_per_m2": 0.36, "asymmetry": 0.27, "isotope": "27Al", "quadrupole_coupling_size_MHz": 1.27, "highest_NQR_line_MHz": 0.377}, "Al3": {"Vzz_1e21_V_per_m2": 0.51, "asymmetry": 0.79, "isotope": "27Al", "quadrupole_coupling_size_MHz": 1.79, "highest_NQR_line_MHz": 0.491}}}, "ground_state": {"method": "r²SCAN", "program": "our DFT code", "energy_above_hull_meV_per_atom": 51, "magnetic_order": "none"}, "notes_on_the_results": {"notes": ["By Löwdin's projections, Cu's d orbitals hold 9.74 electrons, and dxy + dx²−y² − (dxz + dyz)/2 − dz² is +0.02, with z along the axis of Vzz. These counts move charge from anions to cations, so they compare only between sites with like neighbours, and to about 0.03 electron. A positive imbalance makes Vzz more positive, but uneven p orbitals, which aren't counted, often outweigh it.", "The gradient at Ni1, Ni2, Ni3, Ni4, Ni5 and Ni6 is less sure than the known error says. In our repeats of gradients over 0.3 × 10²¹ V/m² that passed our other checks, our DFT code's and VASP's sizes differed by over a quarter at 17 of 48 sites of Ni and 12 of 44 of Ir, against 4% of all others.", "At Ni1, Ni2, Ni3, Ni4, Ni5, Ni6, Al1, Al2 and Al3, a coarser mesh of k-points may change the gradient by up to a quarter, or by 0.04 × 10²¹ V/m² where it is small.", "Where the asymmetry is near 1, Vzz's sign and axis say little."]}, "run_times": {"this_property": ["Our DFT code, r²SCAN single point with electric field gradients, 2 runs (20 atoms): 47 s (378 k-points) and 2.0 min (770 k-points) on 16 vCPUs (Intel Xeon).", "Our DFT code, r²SCAN single point (20 atoms, 378 k-points): 94 s on 16 vCPUs (Intel Xeon).", "Together these used 70 vCPU-minutes."]}}